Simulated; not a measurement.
{"title": "Infrared bands of the groups that end α-cristobalite SiO₂(101) with 4.9 NH₂ per nm²", "sort": "a face's ending", "surface": "α-cristobalite SiO₂(101) with 4.9 NH₂ per nm²", "series": [{"series": "faces that are ended with NHₓ", "what_changes": "the surface", "here": "α-cristobalite SiO₂(101) with 4.9 NH₂ per nm²"}], "method": {"structures": "The slab was cut from the bulk crystal, with two sheets of tetrahedra. Its lowest layers are held at the bulk's places, and their cut bonds are capped with H. Its top was annealed with the learned potential PET-MAD-S 1.6, and r²SCAN+rVV10 then chose among several forms. Its top sheet keeps the crystal's tilts. In r²SCAN+rVV10 another pattern of tilts is lower, by 9 meV for each NH₂. r²SCAN+rVV10 in our DFT code relaxed the slab. The periodic cell is 12.86 by 12.86 Å at 99°, with about 10 Å of vacuum along z. For this record each method relaxed all but the 40 held atoms again, in that same cell, by our quasi-Newton optimiser on VASP's forces, to 0.015 eV/Å unless a doubt says otherwise.", "dft": "Plane-wave PAW DFT in VASP 6.6.1, with a cutoff of 520 eV, the Γ point alone, Gaussian smearing of 0.01 eV, a dipole correction, and no spin unless a note says so. A value is r²SCAN+rVV10's unless it names another method.", "vibrations": "Each method's force constants are from central differences of its forces, at ±0.03 Å, or ±0.015 Å for an H on C, N, O, F or another H. Only the atoms whose positions are listed move: the top's ending groups, and usually the atoms that hold them. The others are held in place, and atoms that a translation of the slab relates share their constants.", "bands": "A band gathers nearby modes with one assignment, and gives their summed intensity and their mean wavenumber, weighted by the intensities of r²SCAN+rVV10's modes. Another method's modes, and those with every moving H replaced by D, are matched by overlap, and left out where that is poor. Modes under 300 cm⁻¹ aren't given, nor the slab's own, nor most that are dark because like groups move out of phase. A band's coupling is the kinetic energy that the held neighbours would have as free masses, as a share of its own. It's stated from 4%, where the band is less sure, and the band is left out from 8%, or from 30% for a ligand's own motion. Some that are given still lie among the slab's own phonons, and would mix with them.", "assignments": "Our code makes the assignments, by each bond's share of the potential energy and the bends' kinetic energies. Shares are rough for bends, and for bonds in a ring or a bridge, so a name with a share under half is unsure too. “On” lists a group's bonded neighbours, and a dash says nothing of a bond's order. Symmetric and antisymmetric compare a bridge's bonds to like atoms, and otherwise the like bonds of the atom that is named first. A group is called hydrogen-bonded if its H points towards a C, N, O or F within 2.2 Å, and weakly so within 2.6 Å. Those limits are 2.3 and 2.9 Å for a heavier chalcogen or halogen, and 1.8 and 2.05 Å for a hydride. A force constant is the Cartesian one between the bond's two atoms, along the bond, and not a valence one.", "intensities": "An intensity is the usual double-harmonic one, per mole of cells, for only the named directions of the field. The normal one is from the slope of the whole cell's dipole, so it includes the slab's screening, and is that for a field in the vacuum. The in-plane one sums both directions, from PBEsol's Born charges by perturbation theory, with no dipole correction. These are rough on so few k-points, and what their sum misses zero by is taken off the slab's own heavy atoms. ", "anharmonicity": "“With anharmonicity” is an estimate for stretches of H, which takes each bond as a Morse oscillator whose exponent is from DFT's forces at ±0.06 Å, with one exponent for all of a carbon's H. It's rough for hydrogen-bonded groups."}, "known_errors": ["Against 27 measured bands of groups on oxides and nitrides, mostly as powders or films, r²SCAN+rVV10's wavenumbers (with anharmonicity for stretches of H, and otherwise harmonic) are a median 1.5% off, or 27 cm⁻¹, with 11 too high. 25 are within 6%, and the worst is 9% off. Of 24 differences of 20 cm⁻¹ or more between like bands, 19 have the right sign, and their median error is 60%. 2 more measured bands couldn't be matched with a calculated one. 1 hadn't finished, and couldn't turn the verdict. That missed our marks, which were a median of 2.5%, nine in ten within 6%, four signs in five, and differences to 50%.", "Intensities weren't checked on surfaces. In 21 measured bands of 8 small gases, r²SCAN+rVV10's are a median 18% off, and lie between 0.7 and 1.6 times the measured ones, which are themselves unsure by 10 to 20%.", "On 10 structures, letting one more shell of atoms move moved the bands above 1200 cm⁻¹ by a median of under 0.1% (at most 0.9%), and moved or split the lower ones by a median 0.7% (at most 7.4%). The former's intensities of over 10 km/mol changed by a median of under 1% (at most 87%).", "On 10 structures, a cutoff of 800 eV with finer grids (or on a metal a finer k-mesh and semicore shells) moved the bands above 1200 cm⁻¹ by a median 0.4% (at most 0.9%), and moved or split the lower ones by a median 0.2% (at most 2.1%). The former's intensities of over 10 km/mol changed by a median 3% (at most 25%).", "Wavenumbers are unscaled, and are for this one structure at rest, with its periodic images moving in phase. Overtones, Fermi resonances, line widths, temperature, other conformers and sites, and coupling to groups that are held are all left out."], "on_this_surface": {"moving_atoms": "Si₈N₈H₁₆", "modes_given": "40 of 96", "bands": [{"assignment": "antisymmetric N–H stretch of weakly hydrogen-bonded NH₂ on Si", "at": "N97 N98 N99 N100 N109 N110 N111 N112", "modes": 8, "harmonic_per_cm": {"r²SCAN+rVV10": 3597, "rev-vdW-DF2": 3486, "PBEsol": 3503}, "range_per_cm": [3577, 3612], "with_anharmonicity_per_cm": 3440, "harmonic_with_D_per_cm": 2645, "normal_intensity_km_per_mol": {"r²SCAN+rVV10": 40, "rev-vdW-DF2": 37, "PBEsol": 55}, "in_plane_intensity_km_per_mol": {"PBEsol": 290}, "bond_Å": {"r²SCAN+rVV10": 1.01, "rev-vdW-DF2": 1.02, "PBEsol": 1.022}, "force_constant_eV_per_Å2": 42.3}, {"assignment": "symmetric N–H stretch of weakly hydrogen-bonded NH₂ on Si", "at": "N109 N110 N111 N112", "modes": 4, "harmonic_per_cm": {"r²SCAN+rVV10": 3465, "rev-vdW-DF2": 3342, "PBEsol": 3286}, "with_anharmonicity_per_cm": 3301, "harmonic_with_D_per_cm": 2512, "normal_intensity_km_per_mol": {"r²SCAN+rVV10": 2.1, "rev-vdW-DF2": 0.3, "PBEsol": 0.8}, "in_plane_intensity_km_per_mol": {"PBEsol": 1400}, "bond_Å": {"r²SCAN+rVV10": 1.015, "rev-vdW-DF2": 1.026, "PBEsol": 1.032}, "force_constant_eV_per_Å2": 40.9, "hydrogen_bond": "2.47 Å from H to N"}, {"assignment": "symmetric N–H stretch of weakly hydrogen-bonded NH₂ on Si", "at": "N97 N98 N99 N100", "modes": 4, "harmonic_per_cm": {"r²SCAN+rVV10": 3425, "rev-vdW-DF2": 3305, "PBEsol": 3251}, "with_anharmonicity_per_cm": 3257, "harmonic_with_D_per_cm": 2487, "normal_intensity_km_per_mol": {"r²SCAN+rVV10": 18, "rev-vdW-DF2": 16, "PBEsol": 13}, "in_plane_intensity_km_per_mol": {"PBEsol": 1800}, "bond_Å": {"r²SCAN+rVV10": 1.018, "rev-vdW-DF2": 1.028, "PBEsol": 1.033}, "force_constant_eV_per_Å2": 40.1, "hydrogen_bond": "2.45 Å from H to N"}, {"assignment": "scissor of NH₂ on Si", "at": "N97 N98 N99 N100", "modes": 4, "harmonic_per_cm": {"r²SCAN+rVV10": 1597, "rev-vdW-DF2": 1553, "PBEsol": 1535}, "harmonic_with_D_per_cm": 1195, "normal_intensity_km_per_mol": {"r²SCAN+rVV10": 120, "rev-vdW-DF2": 98, "PBEsol": 98}, "in_plane_intensity_km_per_mol": {"PBEsol": 27}}, {"assignment": "scissor of NH₂ on Si", "at": "N109 N110 N111 N112", "modes": 4, "harmonic_per_cm": {"r²SCAN+rVV10": 1560, "rev-vdW-DF2": 1520, "PBEsol": 1503}, "harmonic_with_D_per_cm": 1170, "normal_intensity_km_per_mol": {"r²SCAN+rVV10": 100, "rev-vdW-DF2": 89, "PBEsol": 79}, "in_plane_intensity_km_per_mol": {"PBEsol": 31}}, {"assignment": "rock of NH₂ on Si", "at": "N97 N98 N99 N100 N109 N110 N111 N112", "share_percent": 68, "mixed_with": "motion of the slab's own bonds (18%); Si–N stretch of NH₂ on Si (13%)", "modes": 9, "harmonic_per_cm": {"r²SCAN+rVV10": 915, "rev-vdW-DF2": 900, "PBEsol": 908}, "range_per_cm": [908, 923], "normal_intensity_km_per_mol": {"r²SCAN+rVV10": 430, "rev-vdW-DF2": 390, "PBEsol": 360}, "in_plane_intensity_km_per_mol": {"PBEsol": 970}}, {"assignment": "Si–N stretch of NH₂ on Si", "at": "N97 N98 N99 N100 N109 N110 N111 N112", "mixed_with": "motion of the slab's own bonds (14%)", "modes": 7, "harmonic_per_cm": {"r²SCAN+rVV10": 870, "rev-vdW-DF2": 844, "PBEsol": 848}, "range_per_cm": [870, 891], "harmonic_with_D_per_cm": 829, "normal_intensity_km_per_mol": {"r²SCAN+rVV10": 1.9, "rev-vdW-DF2": 0.7, "PBEsol": 0.1}, "in_plane_intensity_km_per_mol": {"PBEsol": 150}, "bond_Å": {"r²SCAN+rVV10": 1.707, "rev-vdW-DF2": 1.719, "PBEsol": 1.718}, "force_constant_eV_per_Å2": 22.6}], "strongest_left_out_for_their_coupling": ["wag of NH₂ on Si", "torsion of NH₂ on Si"], "agreement": "rev-vdW-DF2's wavenumbers lie a mean 2.9% below r²SCAN+rVV10's, and it agrees on the order of 5 of 5 pairs of bands 20 to 200 cm⁻¹ apart. PBEsol's wavenumbers lie a mean 3.4% below r²SCAN+rVV10's, and it agrees on the order of 5 of 5 pairs of bands 20 to 200 cm⁻¹ apart.", "positions_Å": "Si73 5.00 7.43 11.14; Si74 1.28 10.61 11.14; Si75 -6.18 16.95 11.14; Si76 -2.45 13.78 11.14; Si81 5.11 12.27 11.54; Si82 1.38 15.44 11.54; Si83 8.84 9.09 11.54; Si84 -2.34 18.61 11.54; N97 5.22 8.09 12.70; N98 1.49 11.27 12.70; N99 -5.96 17.61 12.70; N100 -2.24 14.44 12.70; H101 5.03 9.09 12.82; H102 1.31 12.26 12.82; H103 -6.15 18.61 12.82; H104 -2.42 15.43 12.82; H105 4.85 7.58 13.48; H106 1.12 10.75 13.49; H107 -6.33 17.10 13.49; H108 -2.61 13.93 13.48; N109 4.86 11.52 13.06; N110 1.13 14.69 13.06; N111 8.58 8.35 13.06; N112 -2.60 17.87 13.06; H113 3.88 11.43 13.32; H114 0.15 14.60 13.32; H115 7.61 8.25 13.32; H116 -3.58 17.77 13.32; H117 5.42 11.80 13.84; H118 1.70 14.97 13.84; H119 9.15 8.63 13.84; H120 -2.03 18.15 13.84"}, "run_times": ["r²SCAN+rVV10 relaxation in VASP, after a rough warm-up in PBEsol (120 atoms): 695 s on 32 vCPUs (AMD EPYC).", "r²SCAN+rVV10 force constants and dipole derivatives by finite differences in VASP, after a rough warm-up in PBEsol, 3 runs (120 atoms): 1,994 to 11,062 s each on 32 vCPUs (AMD EPYC, Intel Xeon).", "rev-vdW-DF2 relaxation in VASP, after a rough warm-up in PBEsol (120 atoms): 1,320 s on 16 vCPUs (AMD EPYC).", "rev-vdW-DF2 force constants and dipole derivatives by finite differences in VASP, after a rough warm-up in PBEsol, 3 runs (120 atoms): 1,405 to 2,484 s each on 16 vCPUs (AMD EPYC, Intel Xeon).", "PBEsol relaxation in VASP, after a rough warm-up in PBEsol (120 atoms): 703 s on 16 vCPUs (AMD EPYC).", "PBEsol force constants and dipole derivatives by finite differences in VASP, after a rough warm-up in PBEsol, 3 runs (120 atoms): 965 to 1,248 s each on 16 vCPUs (AMD EPYC, Intel Xeon).", "PBEsol Born charges by perturbation theory in VASP, after a rough warm-up in PBEsol (120 atoms): 5,473 s on 16 vCPUs (AMD EPYC)."]}